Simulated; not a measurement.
{"series": "added H, on bare Mo(211)", "what_changes": "the coverage", "about": "These values are gathered from the members' own records, and the series may have further members that aren't given here. A pair of members is compared in the methods that have both. The methods disagree on it if two put it in opposite orders, each by more than any stated margin, and it's otherwise too close to tell if one is within that margin. Signs are counted likewise. A percentage is null where the mean size is within the margin. Agreement between methods doesn't show that they're right.", "quantities": [{"quantity": "the mean energy of 1/2 H₂(g) → H(surface), in eV", "methods_and_checks": ["r²SCAN+rVV10, on the lowest structures that a search on learned potentials and DFT's relaxations found. A mean or a change counts from the starting surface. RPBE and rev-vdW-DF2 are single points on the r²SCAN+rVV10 structures and lattice, and of those only rev-vdW-DF2 has dispersion. The cell keeps the untreated lattice, so a modified layer can be strained. Energies have no zero-point, thermal or spin–orbit terms, and none is a barrier. Against measurements, r²SCAN+rVV10 overbound atoms on metals by a mean 12% of their bonds (28% for halogens), where RPBE erred by 5%, and its shifts of levels were off by 38%. Both missed our marks."], "members": [{"member": "1.0 per nm², or 1/8 for each (1×1) cell of the unreconstructed face", "note": "The added atoms lie on the surface, and break none of its back bonds. Its own record lists a doubt.", "r²SCAN+rVV10": -0.87, "RPBE": -0.69, "rev-vdW-DF2": -0.77}, {"member": "2.1 per nm², or 1/4 for each (1×1) cell of the unreconstructed face", "note": "The added atoms lie on the surface, and break none of its back bonds. Its own record lists a doubt.", "r²SCAN+rVV10": -0.9, "RPBE": -0.7, "rev-vdW-DF2": -0.78}, {"member": "4.1 per nm², or 1/2 for each (1×1) cell of the unreconstructed face", "note": "The added atoms lie on the surface, and break none of its back bonds. Its own record lists a doubt.", "r²SCAN+rVV10": -0.9, "RPBE": -0.7, "rev-vdW-DF2": -0.79}, {"member": "6.2 per nm², or 3/4 for each (1×1) cell of the unreconstructed face", "note": "The added atoms lie on the surface, and break none of its back bonds. Its own record lists a doubt.", "r²SCAN+rVV10": -0.89, "RPBE": -0.68, "rev-vdW-DF2": -0.77}, {"member": "8.3 per nm², or 1 for each (1×1) cell of the unreconstructed face", "note": "The added atoms lie on the surface, and break none of its back bonds. Its own record lists a doubt.", "r²SCAN+rVV10": -0.88, "RPBE": -0.67, "rev-vdW-DF2": -0.76}, {"member": "12.4 per nm², or 3/2 for each (1×1) cell of the unreconstructed face", "note": "The added atoms lie on the surface, and break none of its back bonds. Its own record lists a doubt.", "r²SCAN+rVV10": -0.79, "RPBE": -0.56, "rev-vdW-DF2": -0.68}, {"member": "16.5 per nm², or 2 for each (1×1) cell of the unreconstructed face", "note": "The added atoms lie on the surface, and break none of its back bonds. Its own record lists a doubt.", "r²SCAN+rVV10": -0.71, "RPBE": -0.48, "rev-vdW-DF2": -0.61}, {"member": "24.8 per nm², or 3 for each (1×1) cell of the unreconstructed face", "note": "The added atoms lie on the surface, and break none of its back bonds. Its own record lists a doubt.", "r²SCAN+rVV10": -0.43, "RPBE": -0.22, "rev-vdW-DF2": -0.35}], "agreement": {"margin": 0.03, "all methods": {"on_each_member's_sign": {"agree": 8, "disagree": 0}, "on_each_pair's_order": {"agree": 18, "disagree": 0, "too_close_to_tell": 10}}, "RPBE against r²SCAN+rVV10": {"on_each_member's_sign": {"agree": 8, "disagree": 0}, "on_each_pair's_order": {"agree": 18, "disagree": 0, "too_close_to_tell": 10}, "mean_difference": 0.209, "mean_absolute_difference_as_percent_of_the_mean_size": 26.2, "mean_absolute_difference_in_changes_between_members_as_percent_of_their_mean_size": 11.6}, "rev-vdW-DF2 against r²SCAN+rVV10": {"on_each_member's_sign": {"agree": 8, "disagree": 0}, "on_each_pair's_order": {"agree": 18, "disagree": 0, "too_close_to_tell": 10}, "mean_difference": 0.107, "mean_absolute_difference_as_percent_of_the_mean_size": 13.5, "mean_absolute_difference_in_changes_between_members_as_percent_of_their_mean_size": 9.7}}}, {"quantity": "the change of the work function, in eV", "methods_and_checks": ["r²SCAN+rVV10, on the lowest structures that a search on learned potentials and DFT's relaxations found. A mean or a change counts from the starting surface. RPBE and rev-vdW-DF2 are single points on the r²SCAN+rVV10 structures and lattice, and of those only rev-vdW-DF2 has dispersion. The cell keeps the untreated lattice, so a modified layer can be strained. Energies have no zero-point, thermal or spin–orbit terms, and none is a barrier. Against measurements, r²SCAN+rVV10 overbound atoms on metals by a mean 12% of their bonds (28% for halogens), where RPBE erred by 5%, and its shifts of levels were off by 38%. Both missed our marks."], "members": [{"member": "1.0 per nm², or 1/8 for each (1×1) cell of the unreconstructed face", "note": "Its own record lists a doubt.", "r²SCAN+rVV10": 0.09, "RPBE": 0.1, "rev-vdW-DF2": 0.09}, {"member": "2.1 per nm², or 1/4 for each (1×1) cell of the unreconstructed face", "note": "Its own record lists a doubt.", "r²SCAN+rVV10": 0.18, "RPBE": 0.21, "rev-vdW-DF2": 0.19}, {"member": "4.1 per nm², or 1/2 for each (1×1) cell of the unreconstructed face", "note": "Its own record lists a doubt.", "r²SCAN+rVV10": 0.4, "RPBE": 0.45, "rev-vdW-DF2": 0.41}, {"member": "6.2 per nm², or 3/4 for each (1×1) cell of the unreconstructed face", "note": "Its own record lists a doubt.", "r²SCAN+rVV10": 0.73, "RPBE": 0.77, "rev-vdW-DF2": 0.7}, {"member": "8.3 per nm², or 1 for each (1×1) cell of the unreconstructed face", "note": "Its own record lists a doubt.", "r²SCAN+rVV10": 1.07, "RPBE": 1.1, "rev-vdW-DF2": 1.0}, {"member": "12.4 per nm², or 3/2 for each (1×1) cell of the unreconstructed face", "note": "Its own record lists a doubt.", "r²SCAN+rVV10": 0.55, "RPBE": 0.62, "rev-vdW-DF2": 0.56}, {"member": "16.5 per nm², or 2 for each (1×1) cell of the unreconstructed face", "note": "Its own record lists a doubt.", "r²SCAN+rVV10": 0.88, "RPBE": 0.94, "rev-vdW-DF2": 0.85}, {"member": "24.8 per nm², or 3 for each (1×1) cell of the unreconstructed face", "note": "Its own record lists a doubt.", "r²SCAN+rVV10": 0.84, "RPBE": 0.9, "rev-vdW-DF2": 0.8}], "agreement": {"margin": 0.03, "all methods": {"on_each_member's_sign": {"agree": 8, "disagree": 0}, "on_each_pair's_order": {"agree": 28, "disagree": 0}}, "RPBE against r²SCAN+rVV10": {"on_each_member's_sign": {"agree": 8, "disagree": 0}, "on_each_pair's_order": {"agree": 28, "disagree": 0}, "mean_difference": 0.0437, "mean_absolute_difference_as_percent_of_the_mean_size": 7.4, "mean_absolute_difference_in_changes_between_members_as_percent_of_their_mean_size": 5.6}, "rev-vdW-DF2 against r²SCAN+rVV10": {"on_each_member's_sign": {"agree": 8, "disagree": 0}, "on_each_pair's_order": {"agree": 28, "disagree": 0}, "mean_difference": -0.0175, "mean_absolute_difference_as_percent_of_the_mean_size": 4.2, "mean_absolute_difference_in_changes_between_members_as_percent_of_their_mean_size": 8.1}}}, {"quantity": "the energy to take off Mo(g), in eV", "methods_and_checks": ["r²SCAN+rVV10. Each value is one local removal from the lowest structure that a search found, with ligands from within 5 Å. What stays behind was only relaxed, so a value is an upper bound, and can jump by several eV between members with the atom that was within reach and how well its hole heals. All the methods share those structures, so their agreement doesn't make such a jump a trend in etching. None has been checked against a measurement. RPBE and rev-vdW-DF2 are single points on the r²SCAN+rVV10 structures and lattice, and of those only rev-vdW-DF2 has dispersion. The cell keeps the untreated lattice, so a modified layer can be strained. Energies have no zero-point, thermal or spin–orbit terms, and none is a barrier."], "members": [{"member": "1.0 per nm², or 1/8 for each (1×1) cell of the unreconstructed face", "note": "Bonds cut: 5 Mo–Mo and 1 Mo–H. Its own record lists a doubt.", "r²SCAN+rVV10": 7.13, "RPBE": 6.66, "rev-vdW-DF2": 7.8}, {"member": "2.1 per nm², or 1/4 for each (1×1) cell of the unreconstructed face", "note": "Bonds cut: 5 Mo–Mo and 1 Mo–H. Its own record lists a doubt.", "r²SCAN+rVV10": 7.07, "RPBE": 6.54, "rev-vdW-DF2": 7.73}, {"member": "4.1 per nm², or 1/2 for each (1×1) cell of the unreconstructed face", "note": "Bonds cut: 5 Mo–Mo and 1 Mo–H. Its own record lists a doubt.", "r²SCAN+rVV10": 7.23, "RPBE": 6.75, "rev-vdW-DF2": 7.88}, {"member": "6.2 per nm², or 3/4 for each (1×1) cell of the unreconstructed face", "note": "Bonds cut: 5 Mo–Mo and 1 Mo–H. Its own record lists a doubt.", "r²SCAN+rVV10": 7.15, "RPBE": 6.64, "rev-vdW-DF2": 7.83}, {"member": "8.3 per nm², or 1 for each (1×1) cell of the unreconstructed face", "note": "Bonds cut: 5 Mo–Mo and 2 Mo–H. Its own record lists a doubt.", "r²SCAN+rVV10": 7.55, "RPBE": 7.06, "rev-vdW-DF2": 8.16}, {"member": "12.4 per nm², or 3/2 for each (1×1) cell of the unreconstructed face", "note": "Bonds cut: 5 Mo–Mo and 2 Mo–H. Its own record lists a doubt.", "r²SCAN+rVV10": 7.62, "RPBE": 7.14, "rev-vdW-DF2": 8.24}, {"member": "16.5 per nm², or 2 for each (1×1) cell of the unreconstructed face", "note": "Bonds cut: 5 Mo–Mo and 4 Mo–H. Its own record lists a doubt.", "r²SCAN+rVV10": 7.57, "RPBE": 7.08, "rev-vdW-DF2": 8.21}], "agreement": {"margin": 0.03, "all methods": {"on_each_member's_sign": {"agree": 7, "disagree": 0}, "on_each_pair's_order": {"agree": 18, "disagree": 0, "too_close_to_tell": 3}}, "RPBE against r²SCAN+rVV10": {"on_each_member's_sign": {"agree": 7, "disagree": 0}, "on_each_pair's_order": {"agree": 19, "disagree": 0, "too_close_to_tell": 2}, "mean_difference": -0.493, "mean_absolute_difference_as_percent_of_the_mean_size": 6.7, "mean_absolute_difference_in_changes_between_members_as_percent_of_their_mean_size": 8.5}, "rev-vdW-DF2 against r²SCAN+rVV10": {"on_each_member's_sign": {"agree": 7, "disagree": 0}, "on_each_pair's_order": {"agree": 18, "disagree": 0, "too_close_to_tell": 3}, "mean_difference": 0.647, "mean_absolute_difference_as_percent_of_the_mean_size": 8.8, "mean_absolute_difference_in_changes_between_members_as_percent_of_their_mean_size": 11.3}}}]}